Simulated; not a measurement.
{"material": "amorphous SiO₂/largely crystalline HfO₂ with an oxide layer of 75% La and 25% Mg", "family": "dipole layers between amorphous silica and largely crystalline hafnia", "design": {"dopant": "La", "codopant": "Mg", "share": 25}, "added_cations_1e14_per_cm2": {"La": 5.44, "Mg": 1.81}, "method": "Learned potentials made this structure. NEP89 quenched the two films, and PET-MAD relaxed them, and then, with every mass set to 25 u, melted the middle of the stack at 5000 K, held it at 3200 K for 4.5 ps, cooled it to 1400 K in 9 ps and then to 100 K, and relaxed it. r²SCAN at 500 eV (PAW, Γ point, dipole correction) then relaxed it for up to 12 steps, towards 0.12 eV/Å. Atoms tagged 0 stayed where the potentials put them, and those tagged 2 moved as one body. The undoped stacks' and crystalline oxides' values were calculated beforehand in the DFT code, with the same PAW files. A threshold shift is the vacuum step of a blank, which is the same stack with a layer of HfO₂, less this stack's.", "check_against_measurements": "This method missed its check: for six elements, differences between mean shifts were 0.32 V off, where 0.25 was allowed and predicting no change gives 0.44. That supports a large change's direction, and not its size. The other quantities are unchecked.", "limits": "There is no silicon channel, gate metal or fixed charge, and the layer was put at the interface by hand. The potentials have no explicit long-range electrostatics. PET-MAD's energies favour large dipoles more than r²SCAN's do, so it probably exaggerates differences between layers. The slab's free faces can set its gap. The melt's height is fixed by an assumed volume for each oxide, which the added thickness mostly repeats.", "note": "This is one small glass. Its step scatters from glass to glass by 0.6 to 1.2 V, depending on the layer, so only the mean of many is a prediction. A state's shares are as the DFT code divides it among the atoms, and another division would give other shares.", "zero_of_the_shifts": "The blank only adds HfO₂ to HfO₂, which should shift nothing, yet its vacuum step lies 0.26 ± 0.05 V from that of the stack with no layer, for an unknown cause. So the zero of these shifts is unsure by about that much, and those from the blank were mostly more negative than the measured ones.", "threshold_shift_of_all_cells_V": {"mean": -0.544, "standard_error": 0.069, "cells": 126, "mean_from_the_stack_with_no_layer": -0.279}, "r2SCAN": {"vacuum_step_hafnia_less_silica_eV": -1.616, "slab_gap_eV": 3.932, "highest_filled_state_shares": {"Si": 0.0, "O": 0.93, "Hf": 0.04, "La": 0.02, "Mg": 0.0}, "lowest_empty_state_shares": {"Si": 0.0, "O": 0.49, "Hf": 0.43, "La": 0.07, "Mg": 0.0}, "threshold_shift_V": 0.375, "largest_force_left_eV_per_angstrom": 0.091, "dopants": {"La": {"effective_coordination_number": 5.07, "oxygen_bond_angstrom": 2.42, "share_of_its_oxygens_on_Si": 0.5, "share_of_its_oxygens_on_Hf": 0.65}, "Mg": {"effective_coordination_number": 4.44, "oxygen_bond_angstrom": 2.001, "share_of_its_oxygens_on_Si": 0.44, "share_of_its_oxygens_on_Hf": 0.56}}, "Si_O_Si_bridges": 40, "oxygens_on_one_Si": 18, "O_O_bonds": 0}, "structure_from_the_learned_potentials": {"cell_angstrom": [10.5, 10.5, 29.0], "elements": "Si Si O O O O Si Si O Si Si Si O O Si O O O O O Si Si Si O Si Si O O Si Si O Si O O O O O Si Si O O O O O O O O O O O Si O Si O O O Si O O O Si O O O O O O O O Si Si O O O O O Hf Hf Hf O O O Hf O O O O O Hf O Hf O Hf O O O O Hf O O Hf O Hf Hf Hf O O Hf Hf O Hf O O O O O Hf O O O O O Hf Hf Hf O Hf O Hf O O O O O O Hf O O O O O Hf O Hf La O O Mg O O O O La La O O O La La O Mg La O", "tags": "1110111010001000001010101001111100010000111001100100101001011110011001011121111112121222212121211222122211121122221211122121211222111122222211211111111111111111111", "positions_angstrom": [[2.044, 0.121, 12.457], [8.13, 1.02, 9.277], [2.161, 5.836, 9.708], [2.651, 1.291, 7.292], [2.679, 1.449, 13.303], [8.281, 10.43, 12.787], [1.77, 9.544, 18.232], [8.625, 1.405, 6.183], [9.815, 8.659, 11.601], [2.862, 2.906, 7.223], [1.826, 6.92, 8.576], [10.411, 3.842, 6.133], [4.943, 0.563, 14.587], [6.499, 3.457, 7.456], [7.624, 4.631, 7.5], [4.256, 3.054, 6.301], [7.015, 5.874, 6.676], [8.949, 10.359, 5.76], [8.623, 7.722, 18.212], [7.37, 8.236, 5.634], [9.558, 10.264, 11.777], [3.783, 0.12, 7.33], [2.467, 4.277, 9.968], [3.461, 9.398, 6.299], [10.078, 7.212, 12.353], [7.291, 8.768, 8.841], [8.755, 1.414, 7.826], [8.908, 3.796, 11.201], [10.386, 4.404, 11.408], [0.026, 3.655, 14.406], [0.045, 2.031, 14.638], [4.939, 4.041, 12.016], [2.096, 7.242, 5.429], [6.136, 8.044, 7.951], [7.091, 1.838, 5.697], [0.435, 4.004, 12.864], [9.135, 4.276, 7.046], [0.604, 6.722, 5.917], [6.324, 7.329, 6.487], [3.176, 3.6, 8.681], [4.242, 2.93, 14.962], [2.36, 9.573, 13.657], [7.361, 2.328, 9.838], [7.843, 4.937, 9.064], [9.776, 2.42, 5.551], [7.304, 8.094, 10.296], [1.741, 8.338, 9.41], [1.421, 3.504, 6.716], [3.222, 7.095, 7.752], [8.997, 4.029, 14.711], [3.409, 7.758, 6.274], [8.639, 8.682, 7.882], [7.577, 3.872, 10.285], [4.869, 7.239, 5.765], [3.953, 8.216, 10.959], [10.0, 7.893, 5.652], [8.78, 8.806, 6.233], [2.568, 10.392, 10.98], [7.026, 10.352, 9.088], [0.99, 3.73, 10.386], [4.252, 1.817, 13.802], [1.982, 1.875, 16.381], [5.016, 2.475, 12.52], [5.224, 0.85, 7.105], [3.758, 9.966, 8.791], [0.443, 0.419, 12.38], [3.542, 4.232, 11.176], [0.204, 5.249, 5.296], [0.657, 6.54, 7.534], [3.06, 9.156, 10.002], [5.748, 2.313, 6.584], [9.251, 0.489, 10.344], [5.077, 7.956, 13.945], [6.038, 4.512, 17.94], [7.815, 2.54, 23.698], [10.22, 10.022, 15.087], [9.839, 8.735, 16.517], [7.427, 2.898, 18.331], [1.334, 5.939, 16.605], [0.919, 7.92, 17.95], [8.746, 9.545, 19.927], [2.566, 6.044, 23.692], [1.454, 0.519, 15.126], [10.257, 2.543, 23.641], [1.131, 4.419, 18.018], [7.817, 6.038, 23.694], [2.559, 9.544, 23.696], [10.211, 7.795, 21.685], [8.962, 7.792, 23.271], [3.676, 5.903, 19.26], [6.375, 9.54, 22.171], [3.331, 2.828, 19.988], [8.963, 0.789, 23.273], [0.345, 6.1, 20.051], [7.488, 4.286, 21.882], [2.258, 0.613, 18.642], [5.83, 7.776, 17.866], [3.709, 0.791, 23.271], [4.961, 0.79, 21.687], [7.49, 0.787, 21.885], [2.205, 2.603, 18.203], [4.962, 7.789, 21.684], [3.709, 7.792, 23.268], [3.712, 4.292, 23.273], [9.776, 0.748, 19.562], [5.986, 9.392, 19.992], [0.944, 7.172, 13.173], [1.126, 6.044, 22.165], [10.127, 7.969, 19.634], [0.952, 9.477, 20.012], [6.375, 6.038, 22.17], [7.489, 7.791, 21.883], [4.961, 4.29, 21.688], [10.213, 0.791, 21.686], [2.17, 9.618, 16.517], [10.258, 6.044, 23.638], [4.686, 4.19, 19.53], [5.538, 0.035, 17.446], [8.088, 0.886, 18.294], [2.239, 7.795, 21.877], [2.24, 0.794, 21.88], [8.894, 2.633, 19.75], [6.374, 2.537, 22.171], [7.216, 6.171, 17.987], [1.123, 9.544, 22.166], [8.646, 4.695, 18.328], [7.215, 9.548, 18.306], [10.253, 9.544, 23.641], [1.126, 2.543, 22.168], [2.564, 2.544, 23.697], [7.065, 6.076, 16.01], [6.261, 6.132, 19.988], [3.132, 6.488, 15.972], [7.969, 9.434, 16.33], [5.0, 9.54, 23.639], [8.962, 4.288, 23.269], [5.006, 2.54, 23.645], [5.008, 6.044, 23.644], [7.811, 9.54, 23.704], [2.24, 4.293, 21.882], [0.038, 10.208, 17.874], [10.223, 4.221, 19.557], [10.212, 4.289, 21.683], [4.666, 7.585, 19.566], [8.355, 1.102, 14.98], [6.148, 2.627, 19.894], [8.692, 6.992, 13.232], [8.663, 5.911, 14.891], [6.979, 2.399, 16.404], [1.094, 4.52, 15.284], [3.27, 8.85, 18.792], [4.829, 5.13, 13.204], [4.981, 4.96, 15.625], [4.444, 8.87, 15.927], [10.217, 6.012, 11.226], [0.793, 2.475, 19.86], [10.149, 6.832, 15.911], [4.41, 0.696, 19.472], [6.873, 8.358, 12.425], [6.257, 4.33, 11.112], [5.116, 1.719, 16.359], [3.169, 7.089, 12.817], [4.162, 2.91, 17.721]]}, "structure_after_r2SCAN": {"cell_angstrom": [10.5, 10.5, 29.0], "elements": "Si Si O O O O Si Si O Si Si Si O O Si O O O O O Si Si Si O Si Si O O Si Si O Si O O O O O Si Si O O O O O O O O O O O Si O Si O O O Si O O O Si O O O O O O O O Si Si O O O O O Hf Hf Hf O O O Hf O O O O O Hf O Hf O Hf O O O O Hf O O Hf O Hf Hf Hf O O Hf Hf O Hf O O O O O Hf O O O O O Hf Hf Hf O Hf O Hf O O O O O O Hf O O O O O Hf O Hf La O O Mg O O O O La La O O O La La O Mg La O", "tags": "1110111010001000001010101001111100010000111001100100101001011110011001011121111112121222212121211222122211121122221211122121211222111122222211211111111111111111111", "positions_angstrom": [[1.957, 0.211, 12.362], [8.112, 1.037, 9.266], [2.16, 5.85, 9.712], [2.651, 1.291, 7.292], [2.586, 1.565, 13.141], [8.186, 10.452, 12.69], [1.56, 9.722, 18.074], [8.625, 1.405, 6.183], [9.864, 8.736, 11.512], [2.862, 2.906, 7.223], [1.826, 6.92, 8.576], [10.411, 3.842, 6.133], [4.803, 0.689, 14.485], [6.499, 3.457, 7.456], [7.624, 4.631, 7.5], [4.256, 3.054, 6.301], [7.015, 5.874, 6.676], [8.949, 10.359, 5.76], [8.425, 7.907, 18.065], [7.37, 8.236, 5.634], [9.506, 10.305, 11.736], [3.783, 0.12, 7.33], [2.408, 4.275, 9.94], [3.461, 9.398, 6.299], [9.976, 7.275, 12.258], [7.291, 8.768, 8.841], [8.755, 1.414, 7.826], [8.837, 3.812, 11.214], [10.32, 4.438, 11.336], [-0.126, 3.776, 14.294], [-0.142, 2.17, 14.623], [4.881, 4.09, 11.931], [2.096, 7.242, 5.429], [6.136, 8.044, 7.951], [7.091, 1.838, 5.697], [0.414, 4.024, 12.772], [9.135, 4.276, 7.046], [0.604, 6.722, 5.917], [6.324, 7.329, 6.487], [3.176, 3.6, 8.681], [4.106, 3.091, 14.779], [2.275, 9.675, 13.57], [7.317, 2.332, 9.82], [7.843, 4.937, 9.064], [9.776, 2.42, 5.551], [7.318, 8.086, 10.282], [1.718, 8.343, 9.388], [1.421, 3.504, 6.716], [3.222, 7.095, 7.752], [8.833, 4.171, 14.48], [3.409, 7.758, 6.274], [8.639, 8.682, 7.882], [7.531, 3.875, 10.264], [4.869, 7.239, 5.765], [3.908, 8.31, 10.988], [10.0, 7.893, 5.652], [8.78, 8.806, 6.233], [2.428, 10.44, 10.88], [7.026, 10.352, 9.088], [0.901, 3.763, 10.282], [4.134, 1.933, 13.676], [1.945, 1.988, 16.164], [4.992, 2.521, 12.421], [5.224, 0.85, 7.105], [3.758, 9.966, 8.791], [0.354, 0.52, 12.383], [3.434, 4.208, 11.18], [0.204, 5.249, 5.296], [0.657, 6.54, 7.534], [3.008, 9.19, 9.983], [5.748, 2.313, 6.584], [9.257, 0.549, 10.308], [4.919, 8.006, 13.911], [5.862, 4.709, 17.791], [7.602, 2.73, 23.516], [10.031, 10.147, 14.935], [9.629, 8.884, 16.354], [7.234, 3.096, 18.168], [1.146, 6.13, 16.45], [0.727, 8.08, 17.79], [8.552, 9.753, 19.753], [2.352, 6.234, 23.51], [1.272, 0.638, 14.961], [10.043, 2.732, 23.459], [0.938, 4.601, 17.856], [7.604, 6.228, 23.511], [2.345, 9.733, 23.513], [9.997, 7.985, 21.502], [8.748, 7.981, 23.089], [3.486, 6.104, 19.057], [6.161, 9.729, 21.988], [3.105, 3.013, 19.776], [8.749, 0.978, 23.091], [0.14, 6.285, 19.877], [7.274, 4.476, 21.699], [2.036, 0.804, 18.455], [5.636, 7.965, 17.687], [3.495, 0.98, 23.089], [4.747, 0.979, 21.504], [7.276, 0.977, 21.703], [2.006, 2.788, 17.974], [4.748, 7.978, 21.502], [3.495, 7.982, 23.086], [3.498, 4.481, 23.09], [9.583, 0.95, 19.383], [5.792, 9.579, 19.827], [0.8, 7.204, 13.152], [0.912, 6.234, 21.983], [9.931, 8.15, 19.458], [0.763, 9.656, 19.835], [6.162, 6.228, 21.988], [7.275, 7.981, 21.701], [4.747, 4.48, 21.506], [9.999, 0.98, 21.503], [1.956, 9.765, 16.368], [10.044, 6.233, 23.456], [4.468, 4.378, 19.341], [5.36, 0.262, 17.331], [7.945, 1.093, 18.076], [2.025, 7.985, 21.694], [2.026, 0.984, 21.697], [8.684, 2.824, 19.598], [6.16, 2.726, 21.989], [7.04, 6.367, 17.821], [0.909, 9.734, 21.984], [8.458, 4.882, 18.156], [7.027, 9.768, 18.145], [10.039, 9.734, 23.458], [0.912, 2.733, 21.986], [2.35, 2.733, 23.514], [6.917, 6.242, 15.862], [6.061, 6.336, 19.822], [2.932, 6.658, 15.76], [7.761, 9.607, 16.175], [4.786, 9.729, 23.456], [8.748, 4.478, 23.086], [4.792, 2.729, 23.462], [4.794, 6.233, 23.462], [7.597, 9.73, 23.521], [2.026, 4.483, 21.699], [-0.161, 10.362, 17.704], [10.028, 4.404, 19.374], [9.998, 4.479, 21.5], [4.483, 7.778, 19.386], [8.146, 1.264, 14.838], [5.931, 2.809, 19.712], [8.555, 7.106, 13.078], [8.497, 6.039, 14.736], [6.776, 2.607, 16.241], [0.898, 4.661, 15.192], [3.075, 9.047, 18.631], [4.808, 5.22, 13.08], [4.835, 5.127, 15.497], [4.234, 9.043, 15.799], [10.151, 6.048, 11.16], [0.582, 2.647, 19.653], [9.943, 6.98, 15.774], [4.175, 0.869, 19.308], [6.677, 8.428, 12.349], [6.176, 4.365, 11.003], [4.91, 1.913, 16.225], [3.021, 7.125, 12.799], [3.952, 3.186, 17.525]]}, "run_times": ["melt and quench of 2 cells with the learned potential PET-MAD, 64 runs (163 atoms): 2,056 to 5,463 s each on 4 vCPUs (AMD EPYC, Intel Xeon).", "r²SCAN relaxation, 126 runs (163 atoms): 130 to 1,142 s each on 16 vCPUs (AMD EPYC, Intel Xeon).", "HSE06 single point, 4 runs (163 atoms): 418 to 1,018 s each on 16 vCPUs (AMD EPYC, Intel Xeon)."]}